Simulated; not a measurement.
{"material": "amorphous SiO₂/largely crystalline HfO₂ with an oxide layer of 75% C and 25% La", "family": "dipole layers between amorphous silica and largely crystalline hafnia", "design": {"dopant": "La", "codopant": "C", "share": 75}, "added_cations_1e14_per_cm2": {"C": 5.44, "La": 1.81}, "method": "Learned potentials made this structure. NEP89 quenched the two films, and PET-MAD relaxed them, and then, with every mass set to 25 u, melted the middle of the stack at 5000 K, held it at 3200 K for 4.5 ps, cooled it to 1400 K in 9 ps and then to 100 K, and relaxed it. r²SCAN at 500 eV (PAW, Γ point, dipole correction) then relaxed it for up to 12 steps, towards 0.12 eV/Å. Atoms tagged 0 stayed where the potentials put them, and those tagged 2 moved as one body. The undoped stacks' and crystalline oxides' values were calculated beforehand in the DFT code, with the same PAW files. A threshold shift is the vacuum step of a blank, which is the same stack with a layer of HfO₂, less this stack's. In trials with C alone, no chain of bonds joined the silica to the hafnia in 12 of 16 cells. The shift of such a cell is that of two separate faces with the oxide between them, and not of a bonded gate stack. About half of the carbon was free CO₂.", "check_against_measurements": "This method missed its check: for six elements, differences between mean shifts were 0.32 V off, where 0.25 was allowed and predicting no change gives 0.44. That supports a large change's direction, and not its size. The other quantities are unchecked.", "limits": "There is no silicon channel, gate metal or fixed charge, and the layer was put at the interface by hand. The potentials have no explicit long-range electrostatics. PET-MAD's energies favour large dipoles more than r²SCAN's do, so it probably exaggerates differences between layers. The slab's free faces can set its gap. The melt's height is fixed by an assumed volume for each oxide, which the added thickness mostly repeats.", "note": "This is one small glass. Its step scatters from glass to glass by 0.6 to 1.2 V, depending on the layer, so only the mean of many is a prediction. A state's shares are as the DFT code divides it among the atoms, and another division would give other shares.", "zero_of_the_shifts": "The blank only adds HfO₂ to HfO₂, which should shift nothing, yet its vacuum step lies 0.26 ± 0.05 V from that of the stack with no layer, for an unknown cause. So the zero of these shifts is unsure by about that much, and those from the blank were mostly more negative than the measured ones.", "r2SCAN": {"vacuum_step_hafnia_less_silica_eV": 0.306, "slab_gap_eV": 3.707, "highest_filled_state_shares": {"O": 0.95, "Si": 0.0, "Hf": 0.05, "La": 0.0, "C": 0.0}, "lowest_empty_state_shares": {"O": 0.64, "Si": 0.34, "Hf": 0.0, "La": 0.0, "C": 0.02}, "threshold_shift_V": -1.451, "largest_force_left_eV_per_angstrom": 0.938, "dopants": {"C": {"effective_coordination_number": 2.27, "oxygen_bond_angstrom": 1.201, "share_of_its_oxygens_on_Si": 0.14, "share_of_its_oxygens_on_Hf": 0.14}, "La": {"effective_coordination_number": 4.85, "oxygen_bond_angstrom": 2.397, "share_of_its_oxygens_on_Si": 0.15, "share_of_its_oxygens_on_Hf": 0.62}}, "Si_O_Si_bridges": 45, "oxygens_on_one_Si": 6, "O_O_bonds": 0}, "structure_from_the_learned_potentials": {"cell_angstrom": [10.5, 10.5, 30.0], "elements": "O O O O O O O O O Si O O Si Si O Si Si Si O O O O O O O Si O O O O O Si O O O O O O O O O O Si Si Si O Si O O O Si O O O Si Si O O Si Si Si O Si O Si Si O O Si O Si Si O Hf O O Hf Hf Hf O O Hf Hf O O O O Hf O O O O Hf Hf Hf Hf Hf O O O O Hf Hf O O O Hf O Hf O O O Hf Hf O O Hf O O Hf O Hf O O O Hf Hf O O O O O O Hf O O O O O O O O O O O O O O O O O La C C C C O C O O O O O O O C La", "tags": "01101110110101000101001000100111001000011100110111111101000100000100111121112212122111121122111111222112222212221121222222121221111122122212111111111111111111111111111", "positions_angstrom": [[2.528, 2.356, 7.727], [0.166, 7.799, 9.969], [0.694, 2.481, 10.087], [9.384, 2.866, 5.454], [3.635, 3.525, 11.318], [3.117, 5.214, 13.143], [7.866, 0.946, 12.132], [5.701, 1.542, 8.112], [3.195, 0.354, 10.639], [2.666, 9.687, 9.69], [9.777, 0.232, 5.724], [2.604, 8.373, 10.665], [1.121, 2.605, 8.501], [10.353, 3.692, 10.877], [4.651, 5.591, 5.184], [5.046, 5.304, 8.339], [5.757, 1.38, 6.499], [10.274, 9.386, 9.578], [10.267, 6.33, 7.54], [9.142, 3.196, 11.829], [6.161, 8.542, 7.842], [0.676, 4.146, 8.344], [4.73, 1.016, 12.565], [8.3, 8.687, 6.172], [2.06, 7.514, 8.325], [2.782, 2.344, 6.108], [1.106, 1.234, 15.761], [6.246, 7.569, 5.399], [6.214, 5.723, 7.307], [9.56, 9.973, 10.886], [1.203, 10.113, 9.207], [1.722, 7.24, 9.922], [2.756, 3.814, 5.42], [6.211, 10.37, 6.025], [7.576, 2.471, 9.897], [10.495, 1.789, 7.66], [9.468, 9.701, 8.178], [2.093, 6.323, 6.015], [4.251, 1.66, 5.886], [3.79, 9.33, 8.554], [2.278, 5.838, 10.548], [5.449, 9.428, 10.442], [6.706, 8.83, 6.345], [8.045, 3.649, 6.041], [0.208, 0.348, 14.723], [5.22, 1.788, 10.474], [3.29, 5.213, 6.003], [8.576, 9.179, 13.364], [0.992, 4.212, 11.927], [4.865, 6.786, 9.213], [4.822, 2.668, 12.19], [5.56, 4.052, 9.201], [6.409, 3.171, 12.175], [10.339, 0.662, 13.169], [1.117, 7.121, 7.054], [7.748, 2.439, 11.548], [1.428, 1.684, 5.46], [7.371, 4.934, 5.212], [9.78, 4.975, 8.306], [2.523, 4.664, 11.676], [6.162, 5.963, 5.701], [6.855, 2.518, 6.064], [9.676, 9.382, 6.608], [8.59, 4.231, 7.48], [10.389, 1.69, 6.028], [5.085, 8.445, 9.038], [3.717, 4.89, 7.533], [0.492, 8.458, 6.362], [4.742, 0.306, 11.068], [9.589, 4.855, 9.943], [6.079, 2.529, 9.307], [9.081, 10.36, 12.417], [3.511, 9.082, 24.816], [3.915, 9.477, 19.564], [1.077, 0.734, 18.906], [3.569, 5.371, 21.221], [1.762, 2.681, 24.385], [1.762, 7.93, 24.383], [1.634, 8.688, 16.534], [7.014, 6.641, 24.752], [10.258, 3.091, 17.696], [3.511, 5.266, 23.285], [5.262, 7.929, 24.384], [7.332, 9.291, 17.243], [5.106, 3.041, 18.06], [3.187, 2.724, 20.057], [7.024, 5.908, 21.068], [0.016, 0.017, 23.285], [3.342, 7.8, 20.489], [0.021, 9.328, 17.519], [0.01, 3.832, 24.809], [5.261, 9.397, 22.996], [1.693, 1.595, 20.655], [5.18, 2.315, 19.776], [5.137, 6.55, 20.509], [10.339, 9.537, 19.566], [7.088, 9.757, 19.108], [4.804, 5.85, 18.766], [0.013, 6.642, 24.752], [3.513, 1.392, 24.758], [1.763, 4.146, 22.994], [1.884, 6.429, 20.7], [10.273, 1.215, 17.333], [8.764, 9.4, 22.992], [1.764, 1.419, 22.804], [8.765, 6.671, 22.798], [8.762, 2.679, 24.378], [0.013, 9.084, 24.81], [8.551, 1.673, 20.756], [7.009, 3.83, 24.805], [5.259, 1.418, 22.798], [7.013, 1.39, 24.749], [8.835, 6.674, 20.619], [10.418, 4.328, 19.197], [5.262, 6.668, 22.8], [2.358, 6.745, 16.543], [5.26, 2.68, 24.379], [8.761, 4.149, 22.99], [8.768, 1.421, 22.796], [0.012, 5.265, 23.283], [1.765, 6.668, 22.8], [7.012, 0.014, 23.283], [10.498, 0.197, 21.203], [3.512, 3.833, 24.811], [3.734, 8.885, 15.172], [7.011, 5.266, 23.283], [3.512, 0.015, 23.289], [10.49, 5.451, 21.164], [1.654, 5.268, 19.05], [8.45, 5.758, 14.859], [5.696, 8.42, 19.764], [3.162, 0.126, 21.008], [1.765, 9.394, 22.992], [8.763, 7.932, 24.38], [5.34, 0.43, 19.086], [3.512, 6.641, 24.755], [0.012, 1.391, 24.755], [5.26, 4.147, 22.989], [8.865, 0.57, 18.98], [7.013, 9.082, 24.809], [7.053, 2.835, 20.365], [10.402, 2.768, 20.52], [8.991, 5.623, 18.98], [7.708, 6.807, 11.122], [4.079, 4.99, 15.124], [7.683, 2.135, 17.097], [0.837, 9.341, 14.819], [0.498, 7.838, 20.251], [8.557, 8.502, 19.821], [5.864, 7.991, 15.116], [7.281, 0.148, 21.103], [3.515, 4.543, 17.573], [6.867, 1.892, 16.305], [6.784, 6.863, 11.817], [1.198, 6.14, 16.257], [4.804, 8.437, 15.154], [0.228, 7.012, 16.18], [8.778, 4.64, 14.848], [9.311, 0.368, 15.63], [5.846, 6.898, 12.501], [1.118, 4.927, 16.139], [2.924, 9.284, 17.899], [6.081, 1.647, 15.498], [4.358, 3.35, 13.687], [9.054, 3.523, 14.82], [3.873, 4.52, 14.017], [8.665, 8.561, 15.618]]}, "structure_after_r2SCAN": {"cell_angstrom": [10.5, 10.5, 30.0], "elements": "O O O O O O O O O Si O O Si Si O Si Si Si O O O O O O O Si O O O O O Si O O O O O O O O O O Si Si Si O Si O O O Si O O O Si Si O O Si Si Si O Si O Si Si O O Si O Si Si O Hf O O Hf Hf Hf O O Hf Hf O O O O Hf O O O O Hf Hf Hf Hf Hf O O O O Hf Hf O O O Hf O Hf O O O Hf Hf O O Hf O O Hf O Hf O O O Hf Hf O O O O O O Hf O O O O O O O O O O O O O O O O O La C C C C O C O O O O O O O C La", "tags": "01101110110101000101001000100111001000011100110111111101000100000100111121112212122111121122111111222112222212221121222222121221111122122212111111111111111111111111111", "positions_angstrom": [[2.528, 2.356, 7.727], [0.161, 7.785, 9.966], [0.685, 2.472, 10.078], [9.384, 2.866, 5.454], [3.593, 3.496, 11.3], [3.13, 5.262, 13.058], [7.702, 0.916, 12.009], [5.701, 1.542, 8.112], [3.188, 0.327, 10.666], [2.663, 9.666, 9.716], [9.777, 0.232, 5.724], [2.602, 8.34, 10.67], [1.121, 2.605, 8.501], [10.33, 3.666, 10.882], [4.651, 5.591, 5.184], [5.046, 5.304, 8.339], [5.757, 1.38, 6.499], [10.259, 9.365, 9.574], [10.267, 6.33, 7.54], [9.11, 3.152, 11.803], [6.161, 8.542, 7.842], [0.676, 4.146, 8.344], [4.721, 1.042, 12.559], [8.3, 8.687, 6.172], [2.06, 7.514, 8.325], [2.782, 2.344, 6.108], [0.708, 1.531, 15.559], [6.246, 7.569, 5.399], [6.214, 5.723, 7.307], [9.462, 9.965, 10.804], [1.198, 10.09, 9.232], [1.712, 7.223, 9.92], [2.756, 3.814, 5.42], [6.211, 10.37, 6.025], [7.556, 2.503, 9.861], [10.495, 1.789, 7.66], [9.468, 9.701, 8.178], [2.093, 6.323, 6.015], [4.251, 1.66, 5.886], [3.784, 9.323, 8.567], [2.252, 5.803, 10.498], [5.44, 9.426, 10.449], [6.706, 8.83, 6.345], [8.045, 3.649, 6.041], [0.004, 0.455, 14.582], [5.188, 1.779, 10.442], [3.29, 5.213, 6.003], [8.414, 9.114, 13.188], [0.966, 4.205, 11.917], [4.862, 6.785, 9.204], [4.79, 2.69, 12.198], [5.535, 4.055, 9.203], [6.371, 3.201, 12.129], [10.118, 0.708, 13.025], [1.117, 7.121, 7.054], [7.697, 2.441, 11.513], [1.428, 1.684, 5.46], [7.371, 4.934, 5.212], [9.78, 4.975, 8.306], [2.493, 4.651, 11.65], [6.162, 5.963, 5.701], [6.855, 2.518, 6.064], [9.676, 9.382, 6.608], [8.59, 4.231, 7.48], [10.389, 1.69, 6.028], [5.088, 8.449, 9.049], [3.717, 4.89, 7.533], [0.492, 8.458, 6.362], [4.741, 0.316, 11.077], [9.573, 4.838, 9.938], [6.054, 2.533, 9.305], [8.919, 10.333, 12.311], [3.057, 9.159, 24.503], [3.512, 9.543, 19.271], [0.655, 0.786, 18.574], [3.105, 5.444, 20.906], [1.308, 2.759, 24.073], [1.308, 8.008, 24.071], [1.384, 8.642, 16.291], [6.56, 6.718, 24.44], [9.662, 3.249, 17.37], [3.057, 5.344, 22.972], [4.808, 8.007, 24.072], [6.956, 9.284, 16.962], [4.743, 3.034, 17.838], [2.755, 2.792, 19.719], [6.575, 5.969, 20.773], [-0.439, 0.094, 22.972], [2.856, 7.838, 20.067], [-0.263, 9.082, 17.291], [-0.444, 3.909, 24.496], [4.807, 9.474, 22.683], [1.265, 1.663, 20.35], [4.786, 2.329, 19.55], [4.694, 6.602, 20.199], [9.91, 9.556, 19.26], [6.662, 9.8, 18.815], [4.438, 5.836, 18.483], [-0.441, 6.72, 24.439], [3.059, 1.469, 24.445], [1.308, 4.223, 22.681], [1.42, 6.485, 20.396], [9.859, 1.381, 17.097], [8.31, 9.478, 22.679], [1.31, 1.496, 22.491], [8.311, 6.749, 22.485], [8.308, 2.757, 24.066], [-0.441, 9.161, 24.497], [8.147, 1.717, 20.444], [6.555, 3.908, 24.492], [4.805, 1.495, 22.485], [6.559, 1.468, 24.436], [8.388, 6.766, 20.342], [9.91, 4.436, 18.913], [4.808, 6.746, 22.488], [2.064, 6.686, 16.356], [4.806, 2.758, 24.066], [8.307, 4.226, 22.678], [8.314, 1.498, 22.483], [-0.443, 5.343, 22.971], [1.31, 6.745, 22.488], [6.558, 0.091, 22.97], [10.063, 0.269, 20.877], [3.058, 3.91, 24.499], [3.527, 8.594, 14.799], [6.557, 5.343, 22.971], [3.058, 0.092, 22.977], [10.014, 5.486, 20.85], [1.155, 5.324, 18.734], [7.863, 5.736, 15.08], [5.267, 8.47, 19.48], [2.728, 0.197, 20.694], [1.311, 9.472, 22.679], [8.309, 8.01, 24.068], [4.941, 0.478, 18.804], [3.058, 6.718, 24.443], [-0.442, 1.468, 24.443], [4.806, 4.224, 22.677], [8.454, 0.61, 18.641], [6.558, 9.159, 24.496], [6.664, 2.895, 20.063], [9.983, 2.82, 20.181], [8.544, 5.783, 18.663], [7.737, 7.266, 10.468], [4.066, 5.093, 15.053], [7.106, 1.977, 16.618], [0.83, 9.559, 14.645], [-0.004, 7.904, 20.102], [8.122, 8.583, 19.548], [5.718, 7.846, 14.775], [6.846, 0.22, 20.782], [3.096, 4.488, 17.398], [6.211, 1.486, 16.056], [7.042, 6.99, 11.368], [0.993, 6.093, 15.81], [4.624, 8.218, 14.81], [0.056, 6.957, 15.533], [8.147, 4.624, 14.864], [9.09, 0.298, 15.448], [6.323, 6.69, 12.239], [0.97, 4.878, 15.645], [2.666, 9.397, 17.532], [5.338, 1.0, 15.472], [4.341, 3.399, 13.674], [8.399, 3.523, 14.615], [3.865, 4.59, 13.967], [8.383, 8.496, 15.477]]}, "run_times": ["melt and quench of 2 cells with the learned potential PET-MAD, 64 runs (167 atoms): 2,798 to 6,594 s each on 4 vCPUs (AMD EPYC, Intel Xeon).", "r²SCAN relaxation, 121 runs (167 atoms): 194 to 1,022 s each on 16 vCPUs (AMD EPYC, Intel Xeon).", "HSE06 single point, 4 runs (167 atoms): 457 to 934 s each on 16 vCPUs (AMD EPYC, Intel Xeon)."]}